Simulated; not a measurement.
{"formula": "IrGa3", "space_group": "P4_2/mnm", "property": "effective masses", "method": {"name": "r²SCAN without spin–orbit coupling or phonons, as the bare bands' conductivity masses, averaged over each edge's carriers at 300 K", "program": "The DFT code and BoltzTraP2 26.3.1", "known_error": "In our tests on two lead chalcogenides, of whose gaps spin–orbit coupling takes much, masses without it were about four times the measured ones or more."}, "notes": ["A carrier's mass is the harmonic mean over directions.", "The distance to the next band is the least at one k-point, among the states within 0.1 eV of the edge.", "Coordinates of k are in the reciprocal axes of the conventional cell.", "The remaining notes are on the crystal's structure and ground state.", "In an intermetallic compound, boride, carbide or silicide of a transition metal, the gap in r²SCAN can be too wide as well as too narrow.", "With spin–orbit coupling a gap in r²SCAN is usually too narrow, so it needn't be nearer the real one than the gap without."], "caution": "Some of these results are doubtful; see the notes after them.", "values": {"electron_mass_mₑ": 0.51, "electron_density_of_states_mass_mₑ": 0.73, "effective_density_of_conduction_states_at_300_K_per_cm3": 1.6e+19, "conduction_bottom_at": "Γ", "distance_to_the_next_conduction_band_eV": 0.0, "hole_mass_mₑ": 0.79, "hole_masses_by_direction_mₑ": {"in the ab plane": 2.3, "along c": 0.34}, "hole_density_of_states_mass_mₑ": 3.1, "effective_density_of_valence_states_at_300_K_per_cm3": 1.4e+20, "valence_top_at": "Γ", "distance_to_the_next_valence_band_eV": 0.0}, "structure": {"cell": {"a": 6.519, "c": 6.61}, "sites": [["Ir", "4f", 0.1603, 0.1603, 0], ["Ga", "4c", 0, 0.5, 0], ["Ga", "8j", 0.3623, 0.3623, 0.2414]], "relaxed_in": "r²SCAN", "starting_structure": "a calculated one from the Materials Project"}, "ground_state": {"method": "r²SCAN", "program": "dft", "energy_above_hull_meV_per_atom": 31, "magnetic_order": "none"}, "notes_on_the_results": {"notes": ["Spin–orbit coupling, which is left out, takes much of HSE06's gap, so the real masses may be far from these, and even several times lighter.", "Two bands meet at the conduction bottom.", "HSE06 puts the valence top near k = (0.41, 0.41, 0.5), so the holes' masses may differ from these.", "With spin–orbit coupling HSE06 leaves little or no gap, so the real crystal may be a semimetal without these band edges.", "The remaining notes are on the crystal's structure and ground state.", "Another structure of this formula, one built by analogy with a form of IrIn₃, in space group Pnma, lies 23 meV per atom below the crystal."]}, "run_times": {"this_property": ["r²SCAN single point with band energies (16 atoms, 5×5×5 k-mesh, bands at 30 k-points): 22 s on 4 vCPUs (AMD EPYC).", "r²SCAN single point with band energies, 5 runs (16 atoms, 5×5×5 k-mesh): from 13 s (bands at 152 k-points) to 23 s (bands at 320 k-points) on 16 vCPUs (AMD EPYC), summing to 95 s.", "BoltzTraP2, band interpolation and Boltzmann transport (16 atoms, 6 bands, 646 irreducible k-points): 13 s on 4 vCPUs (Intel Xeon).", "Together these used 28 vCPU-minutes."]}}